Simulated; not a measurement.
{"formula": "NaUBr6", "space_group": "C2", "property": "band gap", "method": {"name": "HSE06, without phonons or spin–orbit coupling", "program": "dft", "known_error": "We have no test on such magnets, and in our tests on four magnetic dioxides of actinides HSE06 missed the measured gap by 0.3 eV on average."}, "notes": ["Whether the gap is direct is judged in the zone of the magnetic cell, which is twice as large as the crystal's primitive cell and folds its bands.", "Spin–orbit coupling, which is left out, splits a partly filled f shell, and may change this gap markedly.", "The remaining notes are on the crystal's structure and ground state.", "The ground state's moments on uranium are the spins alone, without the orbital moments that spin–orbit coupling brings. The real moments on uranium, and their order, may be quite different, or they may vanish.", "r²SCAN+U can choose the wrong magnetic order, or give one to a crystal that really has none."], "caution": "The crystal's structure or ground state is in some doubt; see the notes after the results.", "structure": {"cell": {"a": 7.067, "b": 12.261, "c": 7.153, "beta": 110.72}, "sites": [["Na", "2a", 0, 0, 0], ["U", "2b", 0, 0.1748, 0.5], ["Br", "4c", 0.2356, 0.3288, 0.7374], ["Br", "4c", 0.2367, 0.0186, 0.7364], ["Br", "4c", 0.2352, 0.1734, 0.2747]], "relaxed_in": "r²SCAN+U (U = 1 eV on uranium)", "starting_structure": "a calculated one, made by putting other elements into a structure from the Materials Project or the Crystallography Open Database and relaxing it with the learned potential PET-OMat"}, "values": {"band_gap_eV": 2.84, "gap_type": "direct", "least_direct_gap_eV": 2.84, "band_gap_with_spin_orbit_eV": null, "sizes_of_the_largest_moments_within_atomic_spheres_μB": {"U": 1.16}}, "ground_state": {"method": "r²SCAN+U", "program": "dft", "energy_above_hull_meV_per_atom": 12, "band_gap_eV": 1.9, "band_gap_with_spin_orbit_eV": 1.76, "magnetic_order": "antiferromagnetic"}, "notes_on_the_results": {"notes": ["HSE06 with spin–orbit coupling isn't set up here for magnets. The change that the coupling makes in r²SCAN+U would leave a gap of 2.70 eV, but what it does to this partly filled shell there needn't hold in HSE06.", "The remaining notes are on the crystal's structure and ground state.", "The crystal lies 12 meV per atom above another structure of this formula, one built by analogy with a form of BaUI₆, in space group C2/c.", "The spins lie 7.1 Å or more apart and hardly couple, so they would be paramagnetic at all but the lowest temperatures."]}, "run_times": {"this_property": ["HSE06 single point with band energies (16 atoms, 12 k-points, bands at 3 k-points, spin-polarised): 11 min on 16 vCPUs (Intel Xeon).", "HSE06 single point with band energies (16 atoms, 12 k-points, bands at 3 k-points, spin-polarised): 3.6 min on 32 vCPUs (Intel Xeon).", "PBEsol+U single point, 2 runs (16 atoms, 4 k-points, spin-polarised): 15 to 16 s each on 4 vCPUs (Intel Xeon).", "PBEsol+U search for the lowest filling of the orbitals (16 atoms, 4 k-points, spin-polarised, light settings): 48 s on 4 vCPUs (Intel Xeon).", "Together these used 5.0 vCPU-hours."]}}